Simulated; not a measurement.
{"film": "amorphous In–Ga oxide (In:Ga = 1:5)", "defect": "an oxygen vacancy", "method": "Plane-wave PAW DFT in VASP 6.6.1, with the potentials In_d, Ga_d_GW, Zn, O and H, at 450 eV, in a periodic amorphous cell of about 72 metal atoms, made self-consistent at the one k-point (¼, ¼, ¼). Each run begins with a rough one in PBEsol, which in a charged cell gives a BRMIX warning, as it starts from neutral atoms. Every run is a single point at a structure that r²SCAN relaxed in our DFT code, in a cell that a learned potential had quenched. A defect's structure is a minimum from a search about one site. It needn't be the lowest there, nor its charge the stable one. The cell has one defect for about 100 O, and a uniform background cancels any charge. Its O are matched to the perfect film's by the least movement, which also names any vacant site, and a distance from the defect is from the nearest of that site and its H. r²SCAN and LAK are meta-GGAs, and HSE06 is a screened hybrid. A shift is a core electron's binding energy, as XPS sees it, less its element's mean in the perfect cell. An initial-state shift has no hole, and is that of the depth of r²SCAN's 1s level, for the metals too. A shift with the hole comes from the cost in total energy of taking an electron from one atom's O 1s, In 3d, Ga 2p or Zn 2p shell and out of the cell, while the valence electrons relax, without spin, and the atoms and the other core electrons are held. That cost less the 1s level's depth is set against its mean over eight O, or two atoms of that metal, drawn at random from the perfect cell, and the difference is added to the initial-state shift. A defect's cell is aligned with the perfect one on the levels of the half of the atoms that lie furthest from the defect. The atoms described are any hydroxyl's O, the nearest metal to any H on metal and, where electrons are trapped, the nearby metal or pair of metals whose spheres gain most s electrons in r²SCAN. Beside an H, those must also match the metals that hold the electrons in our DFT code. If that leaves no O or no metal, the most changed one is added, which is that within 4 Å whose 1s level the defect moves most, up or down. In, Ga and Zn count as bonded to O within 2.65, 2.35 and 2.5 Å, and to H within 2.45, 2.2 and 2.25, and H to O within 1.3.", "film's_making": "The film is modelled by 8 cubic, periodic and stoichiometric cells of 180 atoms, with no surface and no hydrogen of their own. A learned potential cooled each from a melt, at 10 K/ps from 1,900 to 700 K, at no pressure. r²SCAN relaxed the cells to zero pressure, though a cube keeps a shear stress of about 1 GPa, and aged them: it put a vacancy (neutral, and +2) or a proton at each O, or a hydride beside each metal atom, relaxed, undid that and relaxed again, and kept any form that was over 0.04 eV lower with no O–O or metal–metal bond. A wider search can still find lower ones. A sputtered or ALD film isn't made so, and its structure may differ.", "known_errors": "An initial-state shift can have the wrong sign beside a defect: in our first 450 or so defects, r²SCAN's hole added 0.4 to 1.0 eV at a hydroxyl, and took 0.3 to 1.0 eV from a metal with trapped electrons, 0.2 ± 0.1 from a hydride's metal and 0.1 ± 0.2 from an O beside a vacancy. Beside a charged defect that was alone, with no free carriers, the shifts would be roughly 0.2 eV higher for each positive charge and lower for each negative one, which can be 100% of them, and that isn't added. The few drawn atoms leave the zero of the shifts with a hole unsure by about 0.04 eV, or 8% of a shift of 0.5 eV. In five defects' cells, a cutoff of 600 eV or four k-points moved r²SCAN's shifts by at most 0.01 eV, or 2% of their mean size. Between gases, such shifts were within about 5% of those of PySCF with all electrons, though each metal had only two or three gases. No larger cell was tried, and no second code has repeated a film.", "lab_check": "Against hydroxyls' measured O 1s shifts in eight crystalline hydroxides and oxyhydroxides, r²SCAN's were 14% (0.16 eV) off on average, mostly too small, which passes our bar of 25%. LAK's and HSE06's were 12% off. In amorphous InGaZnO₄, ZnGa₂O₄ and ZnAl₂O₄, seven separations of O 1s from a metal's line, less the same in that metal's own oxide, were 92% (0.23 eV) off in r²SCAN, which misses that bar, though the sources themselves scatter by 0.1 to 0.3 eV. The shifts of metal–metal bonds in GaSe and InSe had the right sign and were 33% too small, but are too few for a test. No shift at a vacancy or a hydride was checked.", "series": "XPS shifts: oxygen vacancies in amorphous In–Ga oxide (In:Ga = 1:5)", "cell": {"name": "cell 4, site 106", "atoms_with_no_defect": "In12 Ga60 O108", "side_Å": 13.06, "film's_density_g/cm³": 5.5}, "charge": "+2", "metals_about_the_vacant_site_in_the_perfect_film": "Ga4", "atoms_within_4_Å_of_the_defect_or_described_below,_by_their_numbers_in_this_cell,_xyz_in_Å": "the vacant site: 0.00 0.00 0.00; Ga 22: 0.04 -0.18 -2.19; O 96: 1.24 1.11 -1.50; Ga 46: 2.19 0.75 0.13; O 86: -1.91 -1.37 0.85; O 132: 2.38 -1.07 -0.62; O 115: -1.74 0.22 -2.07; O 157: 1.17 2.29 1.07; O 77: 0.05 -2.04 -1.90; O 82: -0.23 0.15 2.97; Ga 62: 1.32 -2.68 -0.63; O 172: 1.20 -2.50 1.30; O 159: 2.45 0.10 1.87; Ga 34: 0.02 1.94 2.43; Ga 19: -1.85 -0.60 2.46; O 122: -1.90 2.02 2.19; O 120: -2.09 3.00 -0.74; Ga 55: -2.15 2.06 -2.28; Ga 59: 2.72 -1.74 2.02; O 108: 0.50 -0.04 -3.97", "about_this_form": ["The film doesn't go back once this defect is undone, so its changes include a lasting rearrangement."], "atoms": [{"line": "O 1s of atom 86", "is": "the most changed O within 4 Å", "neighbours_(and_how_many_O_each_metal_has)": "Ga at 1.79 Å (4 O), In at 2.00 Å (4 O)", "from_the_defect_Å": 2.5, "in_the_perfect_film": "Ga at 1.82 Å (4 O), Ga at 1.97 Å (5 O), In at 2.19 Å (5 O)", "moved_from_there_Å": 0.35, "initial-state_shift_in_r²SCAN_eV": -0.78, "of_which_the_change_from_the_perfect_film_eV": -1.1, "shift_with_the_hole_eV": {"r²SCAN": -1.01, "LAK": -0.98, "HSE06": -1.03}}, {"line": "Ga 2p of atom 55", "is": "the most changed metal within 4 Å", "neighbours": "O at 1.80, 1.80, 1.82 and 1.90 Å; nearest metal Ga at 2.82 Å", "from_the_defect_Å": 3.75, "in_the_perfect_film": "O at 1.86, 1.88, 1.92, 1.99 and 2.20 Å; nearest metal Ga at 3.00 Å", "moved_from_there_Å": 0.59, "initial-state_shift_in_r²SCAN_eV": -0.63, "of_which_the_change_from_the_perfect_film_eV": -0.51, "shift_with_the_hole_eV": {"r²SCAN": -0.6, "LAK": -0.64, "HSE06": -0.63}}], "other_atoms_within_4_Å": {"columns": "the atom (and its neighbours), its distance from the defect in Å, its initial-state shift in r²SCAN, and the change in that from the perfect film, in eV", "rows": ["Ga 22 (4 O, was 5 O) 2.20 0.15 0.20", "O 96 (InGa2, was In2Ga2) 2.25 0.50 0.29", "Ga 46 (5 O) 2.32 0.22 0.17", "O 132 (Ga3) 2.68 -0.16 0.32", "O 115 (Ga3) 2.71 -0.07 0.00", "O 157 (InGa2, was InGa) 2.79 0.19 0.63", "O 77 (Ga3) 2.79 0.46 0.60", "O 82 (Ga3) 2.98 0.63 -0.16", "Ga 62 (5 O) 3.05 0.06 0.37", "O 172 (Ga3) 3.06 0.12 0.35", "O 159 (Ga3) 3.08 -0.12 0.01", "Ga 34 (4 O) 3.12 0.37 0.18", "Ga 19 (4 O) 3.14 -0.04 -0.47", "O 122 (Ga3) 3.54 0.12 -0.44", "O 120 (Ga3) 3.73 -0.38 -0.16", "Ga 59 (4 O, was 5 O) 3.81 -0.17 0.07", "O 108 (InGa2) 4.00 -0.26 0.31"]}, "initial-state_shifts_in_r²SCAN_of_the_cell's_107_O": {"mean_change_from_the_perfect_film_of_the_12_within_4_Å_eV": 0.05, "greatest_eV": {"here": 1.02, "at_the_same_sites_in_the_perfect_film": 1.01}, "number_over_+0.8_eV": {"here": 2, "at_the_same_sites_in_the_perfect_film": 3}}, "rough_addition_to_the_shifts_beside_the_defect_if_it_were_alone,_with_no_background_or_free_carriers,_as_a_point_charge_in_the_film's_calculated_static_permittivity_eV": 0.43, "mean_seconds_for_one_hole_on_16_vCPUs,_with_the_last_two_starting_from_r²SCAN's_orbitals": {"the start in PBEsol": 340, "r²SCAN": 441, "LAK": 684, "HSE06": 3322}, "run_times": ["r²SCAN ground state, with core levels and field gradients, in VASP, 2 runs (179 to 180 atoms): 686 to 750 s each on 16 vCPUs (AMD EPYC, Intel Xeon).", "single points with a core hole in r²SCAN, then LAK, then HSE06, in VASP, 2 runs (179 atoms): 4,661 to 4,916 s each on 16 vCPUs (AMD EPYC).", "LAK ground state, with core levels and field gradients, in VASP (179 atoms): 1,655 s on 16 vCPUs (AMD EPYC).", "HSE06 ground state, with core levels and field gradients, in VASP (179 atoms): 3,514 s on 16 vCPUs (Intel Xeon)."]}